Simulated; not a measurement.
{"formula": "NbVPd2", "space_group": "P4/mmm", "property": "orbital make-up of the electronic states", "method": {"name": "r²SCAN, with Löwdin's projections of the states", "program": "our DFT code", "known_error": "In our tests on 61 crystals, our DFT code and VASP agreed within 0.05 eV on a centre and 1 point on a share nine times in ten, but another choice of orbitals often changes a share by 10 to 60% of itself, and typically moves a centre by 0.1 eV, or by 0.3 for an early metal's d and 0.7 for a metal's p."}, "notes": ["Our DFT code projects the states on free atoms' orbitals, made orthogonal by Löwdin's method, and our own script averages over energy, so counts and shares are approximate.", "A shell's centre is the mean energy of the middle 80% of its filled states, over all its element's atoms, and its marks are the means around their 10% and 90% points. Its count includes its share of the bonds, so a formally empty shell has one too.", "Energies are from the Fermi level, and states are counted down to −12 eV, or −17 for Nb 4d and V 3d. A shell may have gaps between its marks, so its centre is a mean and needn't be a level. Weight in a distant band can pull a mark far out, and the centre too.", "Densities of states are of both spins, and are converged to about 5%, except beside narrow peaks and in dips. Those at the Fermi level are averaged over about 0.1 eV, so beside a steep edge they take in its tail.", "The rest of the states lies in shells that aren't named, such as most elements' outer s, or in no orbital, as between the atoms. Most metals' empty p shells aren't projected on, so their neighbours' counts and shares take in part of that weight.", "The remaining notes are on the crystal's structure and ground state.", "r²SCAN can give a metal moments that are too large, or that the real one lacks, and can choose the wrong order."], "structure": {"cell": {"a": 3.884, "c": 4.022}, "sites": [["Nb", "1a", 0, 0, 0], ["V", "1c", 0.5, 0.5, 0], ["Pd", "2e", 0, 0.5, 0.5]], "relaxed_in": "r²SCAN", "starting_structure": "a calculated one from the Alexandria database"}, "values": {"filled_shells": {"Nb 4d": {"electrons_per_atom": 4.3, "centre_eV": -2.38, "lower_mark_eV": -5.1, "upper_mark_eV": -0.4}, "V 3d": {"electrons_per_atom": 3.8, "centre_eV": -1.46, "lower_mark_eV": -4.4, "upper_mark_eV": -0.2}, "Pd 4d": {"electrons_per_atom": 9.1, "centre_eV": -3.83, "lower_mark_eV": -5.2, "upper_mark_eV": -1.9}}, "states_at_the_fermi_level_per_eV_per_atom": 1.03, "mean_states_per_eV_per_atom_in_ranges_from_the_fermi_level": {"−1.5 to 0 eV": 1.0, "−0.3 to 0 eV": 1.03, "0 to 0.3 eV": 0.84, "0 to 1.5 eV": 0.82}, "shares_at_the_fermi_level_percent": {"V 3d": 45, "Nb 4d": 28, "Pd 4d": 18, "the rest": 9}, "states_at_the_fermi_level_per_eV_per_atom_of_its_element": {"Nb 4d": 1.16, "V 3d": 1.85, "Pd 4d": 0.37}}, "ground_state": {"method": "r²SCAN", "program": "our DFT code", "energy_above_hull_meV_per_atom": 96, "magnetic_order": "antiferromagnetic"}, "notes_on_the_results": {"notes": ["Within 1.5 eV of the Fermi level the density of states, per eV and atom and averaged over about 0.1 eV, is highest (1.18) at −1.10 eV. Within 1.5 eV of the Fermi level it is lowest (0.55) at +0.35 eV."]}, "run_times": {"this_property": ["Our DFT code, r²SCAN single point with density of states (8 atoms, 9×9×9 k-mesh, 16×16×16 k-mesh for the density of states, spin-polarised): 73 s on 16 vCPUs (Intel Xeon)."]}}